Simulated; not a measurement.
{"formula": "LaCu10In", "space_group": "Pmmm", "property": "Bader charges", "method": {"name": "r²SCAN, with Bader's analysis of the density", "program": "our DFT code", "known_error": "In our tests on over 100 crystals, our DFT code's and VASP's mean charges of an element differed by 0.01 e in the median, and by about 0.3 e at most, in perchlorates, where our DFT code's match a calculation with all the electrons."}, "notes": ["Sites are numbered by element in the order of the structure's list, and are given only where an element's atoms differ by 0.05 e or more.", "A Bader charge is not an oxidation state: in a salt it's usually smaller, and in an alloy it also counts how the atoms share the space.", "Our own script averages the atoms' charges, and gives any maximum of the density on a bond between two like atoms of a non-metal or metalloid to those atoms.", "Electrons between the atoms, as in an electride, count as an atom's unless the density has a maximum there."], "structure": {"cell": {"a": 4.1, "b": 4.957, "c": 8.643}, "sites": [["La", "1a", 0, 0, 0], ["Cu", "1d", 0.5, 0, 0.5], ["Cu", "1f", 0.5, 0.5, 0], ["Cu", "2q", 0, 0, 0.3473], ["Cu", "2r", 0, 0.5, 0.1891], ["Cu", "4v", 0.5, 0.25, 0.2544], ["In", "1g", 0, 0.5, 0.5]], "relaxed_in": "r²SCAN", "starting_structure": "a calculated one from the Alexandria database"}, "values": {"mean_charges_e": {"La": 1.5, "Cu": -0.2, "In": 0.5}, "charges_of_unlike_sites_e": {"Cu1": -0.1, "Cu2": -0.27, "Cu3": -0.17, "Cu4": -0.26, "Cu5": -0.2}, "mean_basin_volumes_Å3": {"La": 20.6, "Cu": 13.6, "In": 19.4}}, "ground_state": {"method": "r²SCAN", "program": "our DFT code", "energy_above_hull_meV_per_atom": 84, "magnetic_order": "none"}, "repeats": [{"of": "Bader's analysis", "report": ["The program critic2 divided VASP's r²SCAN density of our DFT code's structure among the atoms by Bader's method.", "Bader charges, in e, as each element's mean: La +1.49, Cu −0.20 and In +0.50.", "Where an element's atoms differ, their charges by site are: Cu1 −0.10, Cu2 −0.27, Cu3 −0.17, Cu4 −0.26 and Cu5 −0.19."]}], "run_times": {"this_property": ["Our DFT code, r²SCAN single point with Bader charges (12 atoms, 504 k-points): 1.9 min on 4 vCPUs (Intel Xeon)."]}}